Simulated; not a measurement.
{"material": "AlN with Li on 8.33% of the cation sites and Ti on 16.7% of the cation sites, stress-free", "wanted": "its permittivity, stiffness and piezoelectric constants", "series": ["AlN with n Li on cation sites and 2n Ti on cation sites, in a cell of 48 formula units, stress-free: the number n changes", "AlN with 4 Li on cation sites and 8 X on cation sites, in a cell of 48 formula units, stress-free: the element X changes"], "method": "Plane-wave PAW DFT in our DFT code, at 0 K, in a neutral periodic cell of 48 formula units, Al36Ti8Li4N48, with a smooth cutoff centred at 570 eV (510 in HSE06). Structures were searched with the learned potential PET-MAD, and relaxed on the forces of r²SCAN+rVV10. The cations are in one fixed quasi-random arrangement. The cell's a and c are relaxed, and it keeps its hexagonal shape. Values in r²SCAN, PBEsol, LDA and HSE06 are each relaxed again in that functional, on its own lattice. Gaps are between the last filled and the first empty level on four k-points that include Γ, after a search for lower electronic states. Optical permittivities and Born charges are by perturbation theory, on k-points that our DFT code refines. The ions' harmonic response, the stiffness and the Berry phases are by finite differences on the k-point (¼, ¼, ¼), and in HSE06 on those four points.", "definitions": "Permittivities are relative and at fixed strain, stiffnesses are at fixed field, and piezoelectric constants are the proper ones. All are those of one domain, with no part from moving walls, hopping defects or a change of phase. Axis 3 is c, from a cation to the anion that it bonds along c, and the tensors are averaged about it. d33f = e33/C33 and e31f = e31 − e33·C13/C33 are a clamped film's, kt² = e33²/(e33² + ε₀·ε33·C33), and the sound speed is the longitudinal one at open circuit. The effective polar frequency is that at which one vibration with all the Born charges' strength would give the ions' part of the permittivity. The shifts are means along axis 3, for a field or a strain along it, and linearity is tested only there. Coordinations are Hoppe's effective ones.", "known_errors": ["Mean errors of r²SCAN+rVV10 against measurements at room temperature, with marks that were set beforehand: undoped wurtzites' stiffness, 5% on 15 values (mark 10%); undoped wurtzites' piezoelectric constants, 17% on 6 values (mark 20%); undoped wurtzites' static permittivity, 8% on 5 values (mark 15%); AlScN's stiffness, 5% on 14 values (mark 10%) and 8% on 6 changes with doping (mark 50%); AlScN's piezoelectric constants e, 10% on 11 values (mark 20%) and 22% on 2 changes with doping (mark 50%); AlScN's piezoelectric constants d, 13% on 7 values (mark 30%); d33 in wurtzite alloys other than AlScN, 57% on 4 values (mark 30%), which misses; their gain in d33, 37% on 6 changes with doping (mark 50%); AlN alloys' coupling, 36% on 7 values (mark 30%) and 65% on 2 changes with doping (mark 50%), which misses; AlN alloys' sound speed, 6% on 5 values (mark 7%) and 20% on 3 changes with doping (mark 50%); AlN alloys' static permittivity, 19% on 8 values (mark 20%); wurtzites' optical permittivity, 12% on 11 values (mark 10%) and 37% on 5 changes with doping (mark 50%), which misses.", "For AlN and its alloys alone, the sizes were off by these amounts: static permittivity −35 to +15% (9 values); constants e −13 to +24% (14 values); constants d −22 to +28% (9 values); coupling −4 to +94% (7 values); stiffness −16 to +14% (19 values); optical permittivity −6 to −3% (3 values).", "Most alloys' measured values are films' or resonators', and laboratories differ by up to about half, so that error may not all be the method's. Strained films, GaN's piezoelectric constants and hosts other than AlN, GaN and ZnO weren't checked against measurements.", "Against denser k-meshes, in three alloys, the semilocal permittivities, stiffnesses and e33 moved by 0.2% at most, and the shears' e by under 2%.", "In 8 polar cells VASP, along our DFT code's patterns of shifts, differed on average by 12.6% in the ions' part of ε33, 1.2% in e33 and 0.3% in C33.", "In 12 nitride alloys, the standard deviation between two or three quasi-random arrangements was 0 to 8% in e33, 1 to 12% in d33f and 0 to 5% in ε33."], "phases": {"wurtzite": {"static_permittivity_33": {"r²SCAN+rVV10": 11.62, "r²SCAN": 11.61, "PBEsol": 12.57, "LDA": 12.4, "HSE06": 11.48}, "static_permittivity_11": {"r²SCAN+rVV10": 9.43, "r²SCAN": 9.46, "PBEsol": 10.08, "LDA": 9.87, "HSE06": 9.31}, "optical_permittivity_33": {"r²SCAN+rVV10": 5.25, "r²SCAN": 5.22, "PBEsol": 5.78, "LDA": 5.72, "HSE06": 4.97}, "optical_permittivity_11": {"r²SCAN+rVV10": 4.96, "r²SCAN": 4.94, "PBEsol": 5.41, "LDA": 5.36, "HSE06": 4.73}, "e33_C_per_m2": {"r²SCAN+rVV10": 1.98, "r²SCAN": 1.89, "PBEsol": 2.11, "LDA": 2.27, "HSE06": 1.94}, "e31_C_per_m2": {"r²SCAN+rVV10": -0.53, "r²SCAN": -0.5, "PBEsol": -0.57, "LDA": -0.6, "HSE06": -0.5}, "e15_C_per_m2": {"r²SCAN+rVV10": -0.22, "r²SCAN": -0.2, "PBEsol": -0.24, "LDA": -0.26, "HSE06": -0.21}, "d33_pm_per_V": {"r²SCAN+rVV10": 11.2, "r²SCAN": 10.3, "PBEsol": 14.1, "LDA": 15.2, "HSE06": 10.8}, "d31_pm_per_V": {"r²SCAN+rVV10": -3.9, "r²SCAN": -3.6, "PBEsol": -4.9, "LDA": -5.3, "HSE06": -3.7}, "d15_pm_per_V": {"r²SCAN+rVV10": -2.1, "r²SCAN": -2.0, "PBEsol": -2.6, "LDA": -2.6, "HSE06": -2.0}, "d33f_pm_per_V": {"r²SCAN+rVV10": 7.68, "r²SCAN": 7.22, "PBEsol": 9.17, "LDA": 9.7, "HSE06": 7.48}, "e31f_C_per_m2": {"r²SCAN+rVV10": -1.42, "r²SCAN": -1.31, "PBEsol": -1.62, "LDA": -1.79, "HSE06": -1.37}, "thickness_coupling_kt2_percent": {"r²SCAN+rVV10": 12.9, "r²SCAN": 11.7, "PBEsol": 14.8, "LDA": 16.7, "HSE06": 12.5}, "C33_GPa": {"r²SCAN+rVV10": 258, "r²SCAN": 261, "PBEsol": 231, "LDA": 234, "HSE06": 259}, "C11_GPa": {"r²SCAN+rVV10": 334, "r²SCAN": 332, "PBEsol": 310, "LDA": 325, "HSE06": 335}, "C12_GPa": {"r²SCAN+rVV10": 134, "r²SCAN": 131, "PBEsol": 131, "LDA": 139, "HSE06": 134}, "C13_GPa": {"r²SCAN+rVV10": 116, "r²SCAN": 113, "PBEsol": 115, "LDA": 122, "HSE06": 116}, "C44_GPa": {"r²SCAN+rVV10": 103, "r²SCAN": 103, "PBEsol": 94, "LDA": 98, "HSE06": 105}, "sound_speed_along_c_km_per_s": {"r²SCAN+rVV10": 9.45, "r²SCAN": 9.46, "PBEsol": 9.05, "LDA": 9.11, "HSE06": 9.43}, "gap_eV": {"r²SCAN+rVV10": 1.29, "r²SCAN": 1.29, "PBEsol": 1.09, "LDA": 1.08, "HSE06": 2.21}, "lattice_constants_A": {"r²SCAN+rVV10": [3.157, 4.959], "r²SCAN": [3.161, 4.971], "PBEsol": [3.165, 4.956], "LDA": [3.141, 4.909], "HSE06": [3.157, 4.957]}, "what_explains_them_in_r²SCAN+rVV10": {"c_over_a": 1.571, "mean_u": 0.3859, "least_and_most_buckling_of_a_column_A": [0.38, 0.67], "volume_per_cation_site_A3": 21.41, "density_g_per_cm3": 3.32, "by_element": {"Al": {"coordination": 3.9, "bond_A": 1.889, "bader_charge_e": 2.5, "born_charge_11_33_e": [2.65, 2.79], "shift_against_N_pm_per_MV_per_cm": 0.24, "shift_against_N_pm_per_percent_of_strain": 0.97}, "Ti": {"coordination": 3.9, "bond_A": 1.918, "bader_charge_e": 2.04, "born_charge_11_33_e": [3.49, 3.8], "shift_against_N_pm_per_MV_per_cm": 0.32, "shift_against_N_pm_per_percent_of_strain": 2.04}, "Li": {"coordination": 3.9, "bond_A": 2.034, "bader_charge_e": 0.87, "born_charge_11_33_e": [0.89, 1.05], "shift_against_N_pm_per_MV_per_cm": 0.34, "shift_against_N_pm_per_percent_of_strain": 0.94}, "N": {"coordination": 3.9, "bond_A": 1.902, "bader_charge_e": -2.29, "born_charge_11_33_e": [-2.64, -2.81]}}, "largest_shear_stress_that_the_held_shape_leaves_GPa": 0.2, "effective_polar_frequency_11_33_per_cm": [631, 561], "ions'_part_of_the_permittivity_33": {"linear": 6.37, "between fields of ±1 MV/cm": 6.36}, "with_the_ions_clamped": {"e33_C_per_m2": -0.56, "C33_GPa": 418}, "ions'_part_of_e33_C_per_m2": {"linear": 2.54, "between strains of ±0.5%": 2.55}}}}, "changes": {"from": "AlN, stress-free", "the wurtzite phase's static permittivity along c": {"r²SCAN+rVV10": 2.47, "r²SCAN": 2.44, "PBEsol": 2.78, "LDA": 2.87, "HSE06": 2.33, "methods_agree_on_the_sign": "yes"}, "the wurtzite phase's e33, in C/m²": {"r²SCAN+rVV10": 0.47, "r²SCAN": 0.43, "PBEsol": 0.52, "LDA": 0.63, "HSE06": 0.41, "methods_agree_on_the_sign": "yes"}, "the wurtzite phase's d33 with its plane clamped, in pm/V": {"r²SCAN+rVV10": 3.76, "r²SCAN": 3.41, "PBEsol": 4.69, "LDA": 5.27, "HSE06": 3.46, "methods_agree_on_the_sign": "yes"}, "the wurtzite phase's thickness coupling kt², in %": {"r²SCAN+rVV10": 6.1, "r²SCAN": 5.3, "PBEsol": 7.2, "LDA": 8.8, "HSE06": 5.4, "methods_agree_on_the_sign": "yes"}, "the wurtzite phase's C33, in GPa": {"r²SCAN+rVV10": -126, "r²SCAN": -123, "PBEsol": -123, "LDA": -137, "HSE06": -122, "methods_agree_on_the_sign": "yes"}}, "r²SCAN+rVV10_structure_of_the_wurtzite_phase": {"cell_A": [[9.472, 0.0, 0.0], [0.0, 10.938, 0.0], [0.0, 0.0, 9.918]], "fractional_positions": {"Al": "0.9985 0.0029 0.0043; 0.1609 0.2530 0.0007; 0.0012 0.1643 0.2537; 0.1663 0.4150 0.2491; 0.9967 0.0004 0.5018; 0.1619 0.2518 0.5080; 0.0011 0.1679 0.7501; 0.1621 0.4141 0.7491; 0.0006 0.4993 0.9972; 0.9997 0.6715 0.2499; 0.1631 0.9134 0.2488; 0.9986 0.5035 0.5024; 0.1646 0.7479 0.5095; 0.9981 0.6684 0.7483; 0.1631 0.9161 0.7438; 0.3290 0.1711 0.2495; 0.5002 0.4176 0.2511; 0.5022 0.2501 0.5045; 0.3283 0.5011 0.0106; 0.5013 0.7407 0.0091; 0.5016 0.9099 0.2504; 0.5051 0.7459 0.5038; 0.5015 0.9122 0.7418; 0.8383 0.2517 0.0010; 0.6685 0.1658 0.2542; 0.6702 0.9993 0.5029; 0.8347 0.2487 0.5033; 0.6713 0.1666 0.7459; 0.8361 0.4162 0.7502; 0.6704 0.5038 0.9995; 0.8316 0.7449 0.0082; 0.8363 0.9110 0.2520; 0.6696 0.5057 0.4997; 0.8310 0.7477 0.4992; 0.6673 0.6716 0.7468; 0.8361 0.9142 0.7462", "Ti": "0.1690 0.7462 0.9950; 0.3336 0.0002 0.0006; 0.4996 0.2514 0.9975; 0.3330 0.9999 0.4994; 0.4982 0.4181 0.7423; 0.3312 0.5037 0.4883; 0.6696 0.9954 0.9983; 0.8327 0.4184 0.2477", "Li": "0.3281 0.1691 0.7439; 0.3397 0.6686 0.2442; 0.3338 0.6711 0.7433; 0.6645 0.6727 0.2529", "N": "0.9996 0.0020 0.1939; 0.1615 0.2488 0.1927; 0.9987 0.1657 0.4433; 0.1571 0.4153 0.4399; 0.9979 0.0031 0.6929; 0.1529 0.2548 0.6922; 0.9983 0.1666 0.9438; 0.1657 0.4167 0.9425; 0.0028 0.5020 0.1894; 0.1562 0.7563 0.1823; 0.0006 0.6664 0.4421; 0.1620 0.9158 0.4412; 0.9977 0.5016 0.6929; 0.1515 0.7566 0.6958; 0.9948 0.6619 0.9409; 0.1641 0.9246 0.9398; 0.3317 0.0033 0.1970; 0.5024 0.2464 0.1931; 0.3326 0.1741 0.4426; 0.5083 0.4145 0.4438; 0.3332 0.9897 0.6859; 0.5132 0.2532 0.6941; 0.3309 0.1690 0.9584; 0.4988 0.4198 0.9425; 0.3332 0.4823 0.1965; 0.5029 0.7613 0.1864; 0.3318 0.6700 0.4578; 0.5043 0.9190 0.4429; 0.3283 0.4857 0.6803; 0.5126 0.7554 0.6909; 0.3343 0.6615 0.9538; 0.5006 0.9165 0.9376; 0.6692 0.0027 0.1915; 0.8343 0.2455 0.1929; 0.6677 0.1660 0.4444; 0.8333 0.4155 0.4440; 0.6695 0.0017 0.6958; 0.8339 0.2504 0.6940; 0.6722 0.1671 0.9426; 0.8342 0.4150 0.9434; 0.6668 0.4841 0.1862; 0.8443 0.7549 0.1911; 0.6689 0.6655 0.4549; 0.8331 0.9173 0.4438; 0.6721 0.5005 0.6940; 0.8350 0.7513 0.6930; 0.6689 0.6654 0.9404; 0.8375 0.9143 0.9415"}}, "run_times": ["one phase's search with PET-MAD, and its r²SCAN+rVV10 relaxations in our DFT code, 2 runs (96 atoms): 356 to 421 s each on 8 vCPUs (Intel Xeon).", "r²SCAN+rVV10 relaxations and responses to fields and strains, for 1 phase, in our DFT code (96 atoms): 1,688 s on 16 vCPUs (Intel Xeon).", "the phases relaxed again in r²SCAN, in our DFT code, with steps from PET-MAD (96 atoms): 89 s on 8 vCPUs (Intel Xeon).", "r²SCAN relaxations and responses to fields and strains, for 1 phase, in our DFT code (96 atoms): 39 s on one H100.", "the phases relaxed again in PBEsol, in our DFT code, with steps from PET-MAD (96 atoms): 112 s on 8 vCPUs (Intel Xeon).", "PBEsol relaxations and responses to fields and strains, for 1 phase, in our DFT code (96 atoms): 372 s on 16 vCPUs (AMD EPYC).", "the phases relaxed again in LDA, in our DFT code, with steps from PET-MAD (96 atoms): 80 s on 8 vCPUs (Intel Xeon).", "LDA relaxations and responses to fields and strains, for 1 phase, in our DFT code (96 atoms): 2,646 s on 16 vCPUs (Intel Xeon).", "HSE06 relaxations and responses to fields and strains, for 1 phase, in our DFT code (96 atoms): 7,993 s on 16 vCPUs (Intel Xeon)."]}